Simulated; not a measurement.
{"formula": "RbBrCl3", "space_group": "P1", "property": "orbital make-up of the electronic states", "method": {"name": "r²SCAN+rVV10, with Löwdin's projections of the states", "program": "our DFT code", "known_error": "In our tests on 61 crystals, our DFT code and VASP agreed within 0.05 eV on a centre and 1 point on a share nine times in ten, but another choice of orbitals often changes a share by 10 to 60% of itself, and typically moves a centre by 0.1 eV, or by 0.3 for an early metal's d and 0.7 for a metal's p."}, "notes": ["Our DFT code projects the states on free atoms' orbitals, made orthogonal by Löwdin's method, and our own script averages over energy, so counts and shares are approximate.", "A shell's centre is the mean energy of the middle 80% of its filled states, over all its element's atoms, and its marks are the means around their 10% and 90% points. Its count includes its share of the bonds, so a formally empty shell has one too.", "Energies are from the valence-band top, and states are counted down to −17 eV. A shell may have gaps between its marks, so its centre is a mean and needn't be a level. Weight in a distant band can pull a mark far out, and the centre too.", "The shares of the highest filled and the lowest empty state are means over any states that are degenerate with them. Those within 0.3 eV can differ, since a flatter band nearby can outweigh that state.", "The rest of the states lies in shells that aren't named, such as most elements' outer s, or in no orbital, as between the atoms. Most metals' empty p shells aren't projected on, so their neighbours' counts and shares take in part of that weight.", "These states are calculated without spin–orbit coupling, which would split Br 4p and Rb 4p.", "The remaining notes are on the crystal's structure and ground state.", "The gap of a halide in r²SCAN+rVV10 is typically 25 to 35% too narrow, by our tests."], "values": {"filled_shells": {"Rb 4p": {"electrons_per_atom": 6.0, "centre_eV": -9.01, "lower_mark_eV": -9.1, "upper_mark_eV": -8.9}, "Br 4p": {"electrons_per_atom": 4.9, "centre_eV": -2.11, "lower_mark_eV": -5.2, "upper_mark_eV": -0.2}, "Cl 3p": {"electrons_per_atom": 5.3, "centre_eV": -1.86, "lower_mark_eV": -4.6, "upper_mark_eV": -0.4}}, "shares_within_0.3_eV_of_the_valence_band_top_percent": {"Cl 3p": 56, "Br 4p": 43, "the rest": 1}, "shares_within_0.3_eV_of_the_conduction_band_bottom_percent": {"Cl 3p": 70, "Br 4p": 22, "the rest": 8}, "shares_of_the_highest_filled_state_percent": {"Cl 3p": 51, "Br 4p": 49, "the rest": 1}, "shares_of_the_lowest_empty_state_percent": {"Br 4p": 48, "Cl 3p": 42, "the rest": 10}}, "structure": {"cell": {"a": 5.274, "b": 6.99, "c": 8.746, "alpha": 83.13, "beta": 91.97, "gamma": 78.43}, "sites": [["Rb", "1a", 0, 0, 0], ["Rb", "1a", 0.4855, 0.3805, 0.4822], ["Br", "1a", 0.036, 0.4847, 0.1582], ["Br", "1a", 0.7233, 0.6729, 0.7485], ["Cl", "1a", 0.0111, 0.857, 0.524], ["Cl", "1a", 0.2141, 1.0038, 0.3666], ["Cl", "1a", 0.4417, 0.2371, 0.1368], ["Cl", "1a", 0.4842, 0.9934, 0.7722], ["Cl", "1a", 0.6558, 0.7075, 0.1935], ["Cl", "1a", 0.9907, 0.3568, 0.713]], "relaxed_in": "r²SCAN+rVV10", "starting_structure": "a calculated one from the Open Quantum Materials Database"}, "ground_state": {"method": "r²SCAN+rVV10", "program": "our DFT code", "energy_above_hull_meV_per_atom": 14, "magnetic_order": "none"}, "notes_on_the_results": {"notes": ["The highest energy at which Rb 4p holds most of the states is −8.85 eV, and the next band begins 3.30 eV above that."]}, "run_times": {"this_property": ["Our DFT code, r²SCAN+rVV10 single point with density of states (10 atoms, 60 k-points, 616-point k-mesh for the density of states): 88 s on 16 vCPUs (Intel Xeon)."]}}